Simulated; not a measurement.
{"formula": "Cd3O2S", "space_group": "Cc", "property": "shifts of the vibrations at Γ with pressure", "method": {"name": "harmonic modes at Γ, from force constants by perturbation theory in r²SCAN, in cells with 2% less and more volume, with the shape and atoms relaxed", "program": "The DFT code, with our own scripts for the modes and their slopes", "known_error": "In our tests on 14 insulators without moments, half of 62 measured slopes, all under 10 cm⁻¹ per GPa, were met within 0.4, and nine in ten within 1.1."}, "notes": ["A Grüneisen parameter is −d ln ν/d ln V, and a slope is that times the frequency over the bulk modulus, both at zero pressure and 0 K.", "Under 50 cm⁻¹ neither a Grüneisen parameter nor a slope counts as a value, since a small error in the forces can change them much.", "In our tests, two codes' Grüneisen parameters differed by up to 0.15 for lines above 170 cm⁻¹, and mostly by up to 0.4 for those from 90 to 150, and none under 90 was compared. For a line near 90 cm⁻¹ that pressure softens fast, they were −5.9 and −4.4.", "Polar modes are taken at their transverse frequencies.", "The cell's angles change too, so the axes' changes needn't add up to the volume's.", "The remaining notes are on the crystal's structure and ground state.", "The gap of an oxide of Zn, Cd, In or tetravalent Sn in r²SCAN is often half the real one."], "values": {"highest_mode_slope_cm-1_per_GPa": 8.2, "highest_mode_gruneisen_parameter": 1.61, "least_gruneisen_parameter_of_modes_from_50_cm-1": -2.3, "modes": [{"frequency_cm-1": 40, "symmetry": "A″", "allowed_in": "Raman and infrared", "gruneisen_parameter": null, "slope_cm-1_per_GPa": null, "kinetic_energy_and_motion": "Cd 86%"}, {"frequency_cm-1": 46, "symmetry": "A′", "allowed_in": "Raman and infrared", "gruneisen_parameter": null, "slope_cm-1_per_GPa": null, "kinetic_energy_and_motion": "Cd 88%"}, {"frequency_cm-1": 56, "symmetry": "A″", "allowed_in": "Raman and infrared", "gruneisen_parameter": -2.2, "slope_cm-1_per_GPa": -1.4, "kinetic_energy_and_motion": "Cd 89%"}, {"frequency_cm-1": 59, "symmetry": "A′", "allowed_in": "Raman and infrared", "gruneisen_parameter": -2.3, "slope_cm-1_per_GPa": -1.5, "kinetic_energy_and_motion": "Cd 90%"}, {"frequency_cm-1": 72, "symmetry": "A″", "allowed_in": "Raman and infrared", "gruneisen_parameter": -1.3, "slope_cm-1_per_GPa": -1.0, "kinetic_energy_and_motion": "Cd 92%"}, {"frequency_cm-1": 74, "symmetry": "A′", "allowed_in": "Raman and infrared", "gruneisen_parameter": -1.2, "slope_cm-1_per_GPa": -1.1, "kinetic_energy_and_motion": "Cd 91%"}, {"frequency_cm-1": 91, "symmetry": "A″", "allowed_in": "Raman and infrared", "gruneisen_parameter": -0.5, "slope_cm-1_per_GPa": -0.5, "kinetic_energy_and_motion": "Cd 93%"}, {"frequency_cm-1": 93, "symmetry": "A′", "allowed_in": "Raman and infrared", "gruneisen_parameter": -0.5, "slope_cm-1_per_GPa": -0.6, "kinetic_energy_and_motion": "Cd 93%"}, {"frequency_cm-1": 95, "symmetry": "A′", "allowed_in": "Raman and infrared", "gruneisen_parameter": -0.4, "slope_cm-1_per_GPa": -0.4, "kinetic_energy_and_motion": "Cd 94%"}, {"frequency_cm-1": 101, "symmetry": "A″", "allowed_in": "Raman and infrared", "gruneisen_parameter": -0.4, "slope_cm-1_per_GPa": -0.4, "kinetic_energy_and_motion": "Cd 94%"}, {"frequency_cm-1": 131, "symmetry": "A″", "allowed_in": "Raman and infrared", "gruneisen_parameter": 0.8, "slope_cm-1_per_GPa": 1.3, "kinetic_energy_and_motion": "Cd 100%"}, {"frequency_cm-1": 134, "symmetry": "A′", "allowed_in": "Raman and infrared", "gruneisen_parameter": 0.9, "slope_cm-1_per_GPa": 1.4, "kinetic_energy_and_motion": "Cd 99%"}, {"frequency_cm-1": 165, "symmetry": "A″", "allowed_in": "Raman and infrared", "gruneisen_parameter": 1.1, "slope_cm-1_per_GPa": 2.1, "kinetic_energy_and_motion": "Cd 98%"}, {"frequency_cm-1": 171, "symmetry": "A″", "allowed_in": "Raman and infrared", "gruneisen_parameter": 1.44, "slope_cm-1_per_GPa": 2.8, "kinetic_energy_and_motion": "Cd 98%"}, {"frequency_cm-1": 172, "symmetry": "A′", "allowed_in": "Raman and infrared", "gruneisen_parameter": 1.37, "slope_cm-1_per_GPa": 2.7, "kinetic_energy_and_motion": "Cd 98%"}, {"frequency_cm-1": 238, "symmetry": "A′", "allowed_in": "Raman and infrared", "gruneisen_parameter": 1.42, "slope_cm-1_per_GPa": 3.9, "kinetic_energy_and_motion": "S 78%, Cd 18%"}, {"frequency_cm-1": 248, "symmetry": "A″", "allowed_in": "Raman and infrared", "gruneisen_parameter": 1.84, "slope_cm-1_per_GPa": 5.2, "kinetic_energy_and_motion": "S 81%"}, {"frequency_cm-1": 256, "symmetry": "A′", "allowed_in": "Raman and infrared", "gruneisen_parameter": 1.62, "slope_cm-1_per_GPa": 4.7, "kinetic_energy_and_motion": "S 77%, Cd 16%"}, {"frequency_cm-1": 264, "symmetry": "A″", "allowed_in": "Raman and infrared", "gruneisen_parameter": 1.73, "slope_cm-1_per_GPa": 5.2, "kinetic_energy_and_motion": "S 82%"}, {"frequency_cm-1": 278, "symmetry": "A′", "allowed_in": "Raman and infrared", "gruneisen_parameter": 1.7, "slope_cm-1_per_GPa": 5.4, "kinetic_energy_and_motion": "S 85%"}, {"frequency_cm-1": 284, "symmetry": "A″", "allowed_in": "Raman and infrared", "gruneisen_parameter": 1.22, "slope_cm-1_per_GPa": 4.0, "kinetic_energy_and_motion": "S 86%"}, {"frequency_cm-1": 349, "symmetry": "A′", "allowed_in": "Raman and infrared", "gruneisen_parameter": 2.25, "slope_cm-1_per_GPa": 8.9, "kinetic_energy_and_motion": "O 85%; stretches Cd–O"}, {"frequency_cm-1": 372, "symmetry": "A′", "allowed_in": "Raman and infrared", "gruneisen_parameter": 2.13, "slope_cm-1_per_GPa": 9.1, "kinetic_energy_and_motion": "O 88%; stretches Cd–O"}, {"frequency_cm-1": 374, "symmetry": "A″", "allowed_in": "Raman and infrared", "gruneisen_parameter": 1.81, "slope_cm-1_per_GPa": 7.7, "kinetic_energy_and_motion": "O 85%; stretches Cd–O"}, {"frequency_cm-1": 379, "symmetry": "A″", "allowed_in": "Raman and infrared", "gruneisen_parameter": 1.68, "slope_cm-1_per_GPa": 7.2, "kinetic_energy_and_motion": "O 92%; stretches Cd–O"}, {"frequency_cm-1": 391, "symmetry": "A′", "allowed_in": "Raman and infrared", "gruneisen_parameter": 1.75, "slope_cm-1_per_GPa": 7.8, "kinetic_energy_and_motion": "O 89%; stretches Cd–O"}, {"frequency_cm-1": 399, "symmetry": "A″", "allowed_in": "Raman and infrared", "gruneisen_parameter": 1.84, "slope_cm-1_per_GPa": 8.4, "kinetic_energy_and_motion": "O 90%; stretches Cd–O"}, {"frequency_cm-1": 401, "symmetry": "A′", "allowed_in": "Raman and infrared", "gruneisen_parameter": 1.5, "slope_cm-1_per_GPa": 6.9, "kinetic_energy_and_motion": "O 88%; stretches Cd–O"}, {"frequency_cm-1": 416, "symmetry": "A″", "allowed_in": "Raman and infrared", "gruneisen_parameter": 1.41, "slope_cm-1_per_GPa": 6.7, "kinetic_energy_and_motion": "O 94%; stretches Cd–O"}, {"frequency_cm-1": 426, "symmetry": "A′", "allowed_in": "Raman and infrared", "gruneisen_parameter": 1.61, "slope_cm-1_per_GPa": 7.8, "kinetic_energy_and_motion": "O 96%; stretches Cd–O"}, {"frequency_cm-1": 433, "symmetry": "A′", "allowed_in": "Raman and infrared", "gruneisen_parameter": 1.43, "slope_cm-1_per_GPa": 7.0, "kinetic_energy_and_motion": "O 97%; stretches Cd–O"}, {"frequency_cm-1": 439, "symmetry": "A″", "allowed_in": "Raman and infrared", "gruneisen_parameter": 1.63, "slope_cm-1_per_GPa": 8.2, "kinetic_energy_and_motion": "O 97%; stretches Cd–O"}, {"frequency_cm-1": 449, "symmetry": "A″", "allowed_in": "Raman and infrared", "gruneisen_parameter": 1.61, "slope_cm-1_per_GPa": 8.2, "kinetic_energy_and_motion": "O 98%; stretches Cd–O"}], "bulk_modulus_GPa": 88, "percent_change_of_axes_for_1_percent_of_volume": {"a": 0.36, "b": 0.27, "c": 0.4}}, "structure": {"cell": {"a": 6.493, "b": 11.371, "c": 6.449, "beta": 108.76}, "sites": [["Cd", "4a", 0, 0.0804, 0], ["Cd", "4a", 0.0561, 0.2263, 0.5059], ["Cd", "4a", 0.0568, 0.3956, 0.0427], ["O", "4a", 0.4116, 0.2587, 0.6427], ["O", "4a", 0.4101, 0.4185, 0.1387], ["S", "4a", 0.4112, 0.0903, 0.1324]], "relaxed_in": "r²SCAN", "starting_structure": "a calculated one from the Alexandria database"}, "ground_state": {"method": "r²SCAN", "program": "dft", "energy_above_hull_meV_per_atom": 88, "magnetic_order": "none"}, "notes_on_the_results": {"notes": ["A separate calculation of its harmonic spectrum, by frozen waves, found no imaginary mode at its own wavevectors."]}, "run_times": {"this_property": ["r²SCAN relaxation in a fixed cell, 9 runs (12 atoms, 192 k-points): from 20 s (2 steps) to 33 s (4 steps) on 16 vCPUs (AMD EPYC), summing to 3.7 min.", "r²SCAN DFPT Γ-point phonons with their ground state, 4 runs (12 atoms): from 2.5 min (192 k-points) to 9.6 min (9×9×9 k-mesh) on 16 vCPUs (Intel Xeon), summing to 29 min.", "Together these used 8.8 vCPU-hours."]}}